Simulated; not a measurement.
{"formula": "CsTlSeO4", "space_group": "I-4", "property": "orbital make-up of the electronic states", "method": {"name": "r²SCAN+rVV10, with Löwdin's projections of the states", "program": "our DFT code", "known_error": "In our tests on 61 crystals, our DFT code and VASP agreed within 0.05 eV on a centre and 1 point on a share nine times in ten, but another choice of orbitals often changes a share by 10 to 60% of itself, and typically moves a centre by 0.1 eV, or by 0.3 for an early metal's d and 0.7 for a metal's p."}, "notes": ["Our DFT code projects the states on free atoms' orbitals, made orthogonal by Löwdin's method, and our own script averages over energy, so counts and shares are approximate.", "A shell's centre is the mean energy of the middle 80% of its filled states, over all its element's atoms, and its marks are the means around their 10% and 90% points. Its count includes its share of the bonds, so a formally empty shell has one too.", "What a shell has below the lowest energy that is counted, as in the 2s bands of N, O and F, is left out, so its count can be short.", "Energies are from the valence-band top, and states are counted down to −12 eV, or −17 for Cs 5p and Tl 6s. A shell may have gaps between its marks, so its centre is a mean and needn't be a level. Weight in a distant band can pull a mark far out, and the centre too.", "The shares of the highest filled and the lowest empty state are means over any states that are degenerate with them. Those within 0.3 eV can differ, since a flatter band nearby can outweigh that state.", "The rest of the states lies in shells that aren't named, such as most elements' outer s, or in no orbital, as between the atoms. Most metals' empty p shells aren't projected on, so their neighbours' counts and shares take in part of that weight.", "The empty d shell of Cs isn't projected on, so the other atoms' shares take in part of that weight.", "These states are calculated without spin–orbit coupling, which would split Cs 5p, Se 4p and Tl 6p.", "The remaining notes are on the crystal's structure and ground state.", "The gap in r²SCAN+rVV10 is typically 20 to 30% too narrow, by our tests.", "With spin–orbit coupling a gap in r²SCAN+rVV10 is usually too narrow, so it needn't be nearer the real one than the gap without."], "values": {"filled_shells": {"Cs 5p": {"electrons_per_atom": 6.0, "centre_eV": -6.53, "lower_mark_eV": -6.6, "upper_mark_eV": -5.7}, "Tl 6s": {"electrons_per_atom": 1.9, "centre_eV": -2.45, "lower_mark_eV": -5.4, "upper_mark_eV": -0.1}, "Tl 6p": {"electrons_per_atom": 0.5, "centre_eV": -3.09, "lower_mark_eV": -7.3, "upper_mark_eV": -1.0}, "Se 4p": {"electrons_per_atom": 1.4, "centre_eV": -5.26, "lower_mark_eV": -6.0, "upper_mark_eV": -3.6}, "O 2p": {"electrons_per_atom": 4.9, "centre_eV": -2.25, "lower_mark_eV": -5.9, "upper_mark_eV": -0.5}}, "shares_within_0.3_eV_of_the_valence_band_top_percent": {"O 2p": 68, "Tl 6s": 27, "Se 4p": 1, "the rest": 5}, "shares_within_0.3_eV_of_the_conduction_band_bottom_percent": {"Tl 6p": 51, "O 2p": 17, "Tl 6s": 1, "Se 4p": 1, "the rest": 30}, "shares_of_the_highest_filled_state_percent": {"O 2p": 74, "Tl 6s": 19, "the rest": 7}, "shares_of_the_lowest_empty_state_percent": {"Tl 6p": 51, "O 2p": 15, "the rest": 34}}, "structure": {"cell": {"a": 6.63, "c": 8.646}, "sites": [["Cs", "2a", 0, 0, 0], ["Tl", "2b", 0, 0, 0.5], ["Se", "2c", 0, 0.5, 0.25], ["O", "8g", 0.1232, 0.3353, 0.3578]], "relaxed_in": "r²SCAN+rVV10", "starting_structure": "a calculated one from the Alexandria database"}, "ground_state": {"method": "r²SCAN+rVV10", "program": "our DFT code", "energy_above_hull_meV_per_atom": 107, "magnetic_order": "none"}, "notes_on_the_results": {"notes": ["The highest energy at which Cs 5p holds most of the states is −6.29 eV, and the next band begins 0.45 eV above that."]}, "run_times": {"this_property": ["Our DFT code, r²SCAN+rVV10 single point with density of states (7 atoms, 6×6×6 k-mesh, 12×12×12 k-mesh for the density of states): 26 s on 16 vCPUs (Intel Xeon)."]}}